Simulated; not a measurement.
{"material": "amorphous Ge₃₈Sb₂₇Se₃₅", "family": "selector and phase-change alloys", "design": {"base": "Ge", "second": "Sb", "second_percent": 27, "third": "Se", "third_percent": 35, "fourth": null, "fourth_percent": 0}, "nominal_atomic_percent": {"Ge": 38.0, "Sb": 27.0, "Se": 35.0}, "method": "One cell of this glass, which learned potentials quenched from the melt and DFT then relaxed. One cell's values scatter about the glass's. The melts were cooled under a load, which was chosen to bring six trial glasses near their measured densities. So fast a quench leaves more disorder than a real glass has, and the composition may really crystallise or unmix. VASP then calculated the cells in r²SCAN+rVV10 at one k-point, without spin. A cell counts as relaxed if no force is over 0.15 eV/Å. A learned potential proposes how the ions follow a strain or a field, and directions in which it slides are pinned. That can leave one cell's modulus a fifth too high. The moduli are Voigt's averages, an upper bound. Neighbours are counted within 0.4 Å of the sum of their covalent radii but not across four-membered rings, and their means are over the atoms. The mean bond length averages each kind of bond's median. The formation energy is from the elements' crystals and molecules, whose runs had their own cutoff and k-meshes, with no correction. The electrons' responses are plain r²SCAN's. The spectrum is of independent electrons on a finer mesh, with the empty bands raised by HSE06's shift. Tauc's line is fitted where α is 100,000 to 400,000 per cm. The index is at 1550 nm, from that spectrum alone. The index leaves out the defects' absorption, below the Tauc gap or under 0.25 eV in r²SCAN. A nearly gapless cell's index can be a fifth from the others'.", "check_against_measurements": {"summary": "Against measurements on chalcogenide films and glasses, this method's mean error, and its root-mean-square error in a change, were: density 3% low and 4% (32 cases, and 1 with no value); Young's modulus 14% low and 20% (32 cases); index 7% high and 11% (18 cases); dielectric constant κ 4% high and 24% (8 cases, and 2 with no value); Tauc gap 22% low and 29% (27 cases). Over amorphous materials of all sorts, they were 1% high and 2% for 50 bond lengths, and 1% high and 13% for 53 coordination numbers. Between like materials the Tauc gap did no better than predicting no change. There were too few cases to judge dielectric constant κ. No formation energy or thermal conductivity was compared.", "properties": {"density": {"bar": "met", "least_change_taken_as_resolved": "10%"}, "Young's modulus": {"bar": "missed, with an error in a change of 20%, against a bar of 13% and 44% for predicting no change", "least_change_taken_as_resolved": "22%"}, "refractive index": {"bar": "missed, with an error in a change of 11%, against a bar of 3.5% and 22% for predicting no change", "least_change_taken_as_resolved": "13%"}, "mean bond length": {"bar": "missed, with an error in a change of 2.7% among films, against a bar of 2% and 22% for predicting no change", "least_change_taken_as_resolved": "4%"}, "mean coordination number": {"bar": "missed, with an error in a change of 13% (15% among films), against a bar of 10% and 69% for predicting no change", "least_change_taken_as_resolved": "17%"}}, "failed": {"Tauc gap, between like materials": "an error in a change of 29%, against a bar of 9% and 24% for predicting no change"}}, "atoms_in_the_cell": {"Ge": 37, "Sb": 26, "Se": 34}, "density_g_per_cm3": 5.341, "youngs_modulus_gpa": 38.511, "mean_coordination": 3.113, "mean_bond_length_angstrom": 2.591, "formation_energy_ev_per_atom": -0.022, "refractive_index": 4.631, "bulk_modulus_gpa": 27.6, "shear_modulus_gpa": 15.192, "hse06_gap_between_levels_at_gamma_ev": 0.464, "failures": ["It gave no response to a field. Its gap in r²SCAN is under 0.25 eV, which is too narrow for a finite field."], "structure_from_the_learned_potential": {"cubic_cell_side_angstrom": 13.886, "positions_angstrom": {"Ge": [[11.216, 7.61, 4.821], [1.402, 6.673, 6.569], [4.609, 12.542, 12.325], [13.76, 8.017, 5.018], [5.337, 4.803, 5.587], [5.363, 5.019, 12.529], [8.108, 7.556, 11.29], [4.938, 2.496, 4.811], [9.587, 12.812, 4.104], [8.157, 10.813, 4.632], [13.747, 6.529, 10.181], [10.617, 12.885, 12.251], [6.259, 0.64, 5.892], [2.321, 9.909, 2.238], [3.439, 6.32, 5.122], [12.538, 1.739, 13.393], [7.478, 0.268, 0.807], [5.931, 0.876, 12.813], [2.109, 2.026, 7.322], [10.949, 9.852, 2.21], [9.276, 12.566, 0.403], [11.774, 8.609, 12.501], [4.68, 9.134, 2.675], [10.935, 4.15, 3.264], [4.495, 2.696, 8.298], [7.838, 1.957, 2.574], [3.729, 1.202, 0.94], [1.91, 9.037, 11.849], [6.811, 10.526, 2.441], [9.547, 9.072, 5.951], [10.858, 12.062, 7.437], [2.51, 10.63, 13.714], [13.797, 2.425, 1.648], [4.094, 7.161, 1.237], [8.43, 1.021, 4.794], [2.722, 0.418, 3.203], [1.519, 11.403, 3.993]], "Sb": [[3.635, 8.753, 9.728], [10.231, 4.747, 11.792], [5.245, 5.228, 8.191], [0.159, 10.446, 6.126], [12.221, 5.691, 8.05], [8.669, 10.005, 0.551], [10.248, 2.367, 6.236], [1.921, 6.892, 13.453], [7.063, 6.152, 4.057], [9.636, 0.854, 10.653], [2.841, 4.401, 11.82], [12.848, 1.341, 7.444], [3.811, 12.456, 4.867], [7.782, 7.587, 7.459], [7.897, 10.241, 11.374], [3.938, 1.896, 10.765], [13.816, 3.133, 11.448], [12.862, 5.635, 12.592], [5.262, 8.291, 5.151], [2.033, 12.205, 9.224], [0.602, 7.845, 2.184], [9.88, 2.248, 13.192], [9.762, 5.409, 5.423], [6.681, 11.819, 6.726], [11.798, 3.171, 9.414], [2.453, 6.19, 9.169]], "Se": [[8.97, 6.498, 13.233], [2.353, 12.976, 13.169], [0.521, 13.385, 3.064], [6.767, 3.245, 11.868], [6.695, 1.815, 7.924], [5.995, 12.798, 2.26], [4.528, 12.252, 9.873], [12.748, 4.715, 1.766], [1.573, 1.032, 9.932], [2.324, 13.442, 6.871], [6.978, 9.713, 8.71], [2.607, 5.992, 2.853], [8.754, 13.075, 7.833], [12.873, 13.294, 12.828], [10.506, 10.694, 11.154], [5.505, 2.747, 2.491], [5.941, 5.766, 0.839], [4.846, 10.253, 13.211], [11.783, 2.132, 4.146], [8.96, 3.936, 1.854], [7.327, 13.645, 11.107], [10.831, 13.19, 2.076], [13.607, 8.984, 10.676], [2.163, 3.072, 0.518], [12.793, 9.836, 0.476], [12.401, 13.107, 8.911], [2.53, 9.958, 7.511], [9.291, 6.624, 9.403], [5.769, 6.955, 11.127], [10.6, 7.425, 2.539], [11.686, 12.513, 5.269], [2.544, 2.424, 4.61], [10.896, 9.76, 7.834], [0.144, 4.621, 6.484]]}}, "structure_relaxed_by_dft": {"cubic_cell_side_angstrom": 13.846, "positions_angstrom": {"Ge": [[11.003, 7.521, 4.758], [1.296, 6.663, 6.537], [4.365, 12.432, 12.222], [13.58, 7.922, 4.941], [5.174, 4.733, 5.763], [5.469, 5.391, 12.447], [8.274, 7.56, 11.172], [4.784, 2.487, 4.854], [9.502, 12.789, 4.014], [8.066, 10.838, 4.675], [13.809, 6.41, 10.134], [10.54, 12.921, 12.092], [6.328, 0.756, 5.789], [2.263, 9.827, 2.287], [3.386, 6.339, 5.152], [12.574, 1.743, 13.278], [7.353, 0.176, 0.831], [5.92, 0.408, 12.679], [1.983, 1.964, 7.876], [10.921, 9.747, 2.182], [9.188, 12.504, 0.288], [11.838, 8.241, 12.438], [4.666, 9.148, 2.722], [10.829, 4.205, 3.279], [4.636, 2.349, 8.412], [7.707, 2.041, 2.434], [3.664, 1.19, 1.024], [1.957, 8.982, 11.765], [6.816, 10.473, 2.494], [9.405, 9.04, 5.912], [10.814, 12.036, 7.38], [2.371, 10.555, 13.717], [13.601, 2.381, 1.703], [4.151, 7.195, 1.29], [8.413, 1.101, 4.59], [2.646, 0.39, 3.249], [1.389, 11.335, 4.035]], "Sb": [[3.674, 8.761, 9.57], [10.417, 4.743, 11.607], [5.254, 4.987, 8.422], [13.822, 10.32, 6.11], [12.282, 5.657, 7.993], [8.63, 9.924, 0.583], [10.086, 2.343, 6.23], [2.032, 6.855, 13.412], [6.97, 5.914, 4.128], [9.56, 0.982, 10.508], [2.983, 4.539, 11.795], [12.962, 1.32, 7.281], [3.659, 12.394, 5.037], [7.594, 7.634, 7.466], [8.056, 10.225, 11.237], [4.778, 2.283, 11.128], [0.175, 2.989, 11.296], [12.984, 5.577, 12.63], [5.315, 8.218, 5.145], [1.837, 12.153, 9.271], [0.605, 7.681, 2.216], [9.941, 2.318, 13.071], [9.544, 5.334, 5.557], [6.553, 11.967, 6.653], [11.932, 3.07, 9.294], [2.573, 6.156, 9.068]], "Se": [[8.995, 6.387, 13.111], [2.209, 12.901, 13.142], [0.437, 13.313, 3.058], [6.94, 3.708, 11.59], [6.972, 2.094, 7.712], [6.001, 12.756, 2.414], [4.386, 12.268, 9.81], [12.69, 4.722, 1.75], [1.806, 0.989, 10.256], [2.023, 13.423, 6.928], [7.068, 9.843, 8.769], [2.69, 5.888, 2.866], [8.766, 13.133, 7.755], [12.784, 13.235, 12.754], [10.583, 10.795, 10.968], [5.373, 2.813, 2.498], [6.096, 5.951, 0.859], [4.772, 10.31, 13.22], [11.778, 2.213, 4.215], [8.886, 3.982, 1.756], [7.346, 13.464, 10.879], [10.742, 13.143, 1.982], [13.609, 8.883, 10.603], [2.005, 2.952, 0.638], [12.803, 9.562, 0.464], [12.399, 13.104, 8.827], [2.386, 9.971, 7.52], [9.148, 6.443, 9.243], [5.843, 7.426, 11.224], [10.382, 7.346, 2.466], [11.611, 12.43, 5.176], [2.408, 2.346, 4.68], [10.844, 9.702, 7.76], [0.098, 4.564, 6.292]]}}, "run_times": ["melt and quench on a learned NEP in LAMMPS, and an anneal on PET-MAD-S 1.6, 6 runs (97 to 103 atoms): 884 to 1,270 s each on 4 vCPUs (AMD EPYC).", "r²SCAN+rVV10 relaxation in VASP, 6 runs (97 to 103 atoms): 496 to 1,833 s each on 16 vCPUs (AMD EPYC, Intel Xeon).", "r²SCAN response to a field in VASP, with no result, 3 runs: 51 to 5,149 s each on 16 vCPUs (AMD EPYC, Intel Xeon).", "r²SCAN+rVV10 elastic constants in VASP, 6 runs (97 to 103 atoms): 599 to 1,371 s each on 16 vCPUs (AMD EPYC).", "HSE06 levels in VASP, 4 runs (97 to 103 atoms): 167 to 191 s each on 16 vCPUs (AMD EPYC, Intel Xeon).", "r²SCAN optical spectrum in VASP, 4 runs (97 to 103 atoms): 316 to 475 s each on 16 vCPUs (AMD EPYC, Intel Xeon).", "r²SCAN response to a field in VASP (103 atoms): 2,357 s on 16 vCPUs (AMD EPYC).", "r²SCAN+rVV10 force constants in VASP (103 atoms): 445 s on 16 vCPUs (AMD EPYC)."]}